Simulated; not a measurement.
{"formula": "GaSiAsSe", "space_group": "P3m1", "property": "orbital make-up of the electronic states", "method": {"name": "r²SCAN+rVV10, with Löwdin's projections of the states", "program": "our DFT code", "known_error": "In our tests on 61 crystals, our DFT code and VASP agreed within 0.05 eV on a centre and 1 point on a share nine times in ten, but another choice of orbitals often changes a share by 10 to 60% of itself, and typically moves a centre by 0.1 eV, or by 0.3 for an early metal's d and 0.7 for a metal's p."}, "notes": ["Our DFT code projects the states on free atoms' orbitals, made orthogonal by Löwdin's method, and our own script averages over energy, so counts and shares are approximate.", "A shell's centre is the mean energy of the middle 80% of its filled states, over all its element's atoms, and its marks are the means around their 10% and 90% points. Its count includes its share of the bonds, so a formally empty shell has one too.", "Energies are from the valence-band top, and states are counted down to −17 eV. A shell may have gaps between its marks, so its centre is a mean and needn't be a level. Weight in a distant band can pull a mark far out, and the centre too.", "The shares of the highest filled and the lowest empty state are means over any states that are degenerate with them. Those within 0.3 eV can differ, since a flatter band nearby can outweigh that state.", "The rest of the states lies in shells that aren't named, such as most elements' outer s, or in no orbital, as between the atoms.", "These states are calculated without spin–orbit coupling, which would split Se 4p."], "caution": "The crystal's structure or ground state is in some doubt; see the notes after the results.", "values": {"filled_shells": {"Ga 4s": {"electrons_per_atom": 1.1, "centre_eV": -7.55, "lower_mark_eV": -13.1, "upper_mark_eV": -3.3}, "Ga 4p": {"electrons_per_atom": 1.8, "centre_eV": null, "lower_mark_eV": null, "upper_mark_eV": -2.2}, "Si 3p": {"electrons_per_atom": 2.6, "centre_eV": null, "lower_mark_eV": null, "upper_mark_eV": -1.8}, "As 4s": {"electrons_per_atom": 1.6, "centre_eV": -10.91, "lower_mark_eV": -13.2, "upper_mark_eV": -4.1}, "As 4p": {"electrons_per_atom": 3.5, "centre_eV": -3.43, "lower_mark_eV": -7.6, "upper_mark_eV": -1.4}, "Se 4p": {"electrons_per_atom": 4.4, "centre_eV": -3.78, "lower_mark_eV": -7.0, "upper_mark_eV": -1.9}}, "shares_within_0.3_eV_of_the_valence_band_top_percent": {"As 4p": 35, "Se 4p": 33, "Si 3p": 12, "Ga 4p": 8, "Ga 4s": 5, "As 4s": 3, "the rest": 4}, "shares_within_0.3_eV_of_the_conduction_band_bottom_percent": {"As 4p": 22, "Si 3p": 22, "Ga 4p": 11, "Se 4p": 10, "Ga 4s": 8, "As 4s": 5, "the rest": 23}, "shares_of_the_highest_filled_state_percent": {"Se 4p": 36, "As 4p": 35, "Si 3p": 11, "Ga 4p": 6, "Ga 4s": 5, "As 4s": 3, "the rest": 4}, "shares_of_the_lowest_empty_state_percent": {"Si 3p": 17, "As 4p": 16, "Ga 4s": 16, "Se 4p": 15, "Ga 4p": 13, "As 4s": 2, "the rest": 20}}, "structure": {"cell": {"a": 3.72, "c": 7.941}, "sites": [["Ga", "1a", 0, 0, 0], ["Si", "1a", 0, 0, 0.2999], ["As", "1b", "1/3", "2/3", 0.4336], ["Se", "1c", "2/3", "1/3", 0.8538]], "relaxed_in": "r²SCAN+rVV10", "starting_structure": "a calculated one from the Alexandria database"}, "ground_state": {"method": "r²SCAN+rVV10", "program": "our DFT code", "energy_above_hull_meV_per_atom": 39, "magnetic_order": "none"}, "notes_on_the_results": {"notes": ["Part of Ga 4p lies far down, among the s bands, which pull its lower mark down to −14.0 eV, and can pull its centre too, which comes out at −5.82 eV, so neither is given as a value.", "Part of Si 3p lies far down, among the s bands, which pull its lower mark down to −11.0 eV, and can pull its centre too, which comes out at −4.53 eV, so neither is given as a value.", "The remaining notes are on the crystal's structure and ground state.", "At its size, the gap in r²SCAN+rVV10 is typically 20 to 40% too narrow, by our tests, and can be under half the real one."]}, "run_times": {"this_property": ["Our DFT code, r²SCAN+rVV10 single point with density of states (4 atoms, 256 k-points, 2,023-point k-mesh for the density of states): 20 s on 4 vCPUs (AMD EPYC)."]}}